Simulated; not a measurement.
{"series": "A metal's adatom takes a ligand from the terrace and desorbs (the metal and its face: W on W(110); the element that it takes: Cl; the atoms of that element that it already has: 3; the atoms of that element on the cell's terrace: 6)", "what_changes": "its other ligands, which are O atoms", "about": "These values are gathered from the members' own records, and the series may have further members that aren't given here. A pair of members is compared in the methods that have both. The methods disagree on it if two put it in opposite orders, each by more than any stated margin, and it's otherwise too close to tell if one is within that margin. Signs are counted likewise. A percentage is null where the mean size is within the margin. Agreement between methods doesn't show that they're right.", "quantities": [{"quantity": "the barrier to the ligand's uptake, from the lowest earlier minimum, in eV"}, {"quantity": "the reaction energy of the ligand's uptake, to the lowest adsorbed product found, in eV", "methods_and_checks": ["Plane-wave PAW DFT on slabs in the DFT code, with no zero-point terms. A learned potential proposed the structures, r²SCAN+rVV10 converged them, and any other method is a single point on those. This sort of step hasn't been checked against measurements. In a related check of 14 measured bonds of H, O, Cl and I atoms to metals, r²SCAN+rVV10 overbound by a mean 12% (28% in the four with a halogen), where RPBE erred by 5%. RPBE has no dispersion term, so can put a state that dispersion binds, as it does a large adsorbed molecule, far too high. The methods' agreement is therefore also counted without it."], "agreement": {"margin": 0.03, "all methods but RPBE": {"on_each_pair's_order": {"agree": 1, "disagree": 0}}, "all methods": {"on_each_pair's_order": {"agree": 1, "disagree": 0}}, "rev-vdW-DF2 against r²SCAN+rVV10": {"on_each_pair's_order": {"agree": 1, "disagree": 0}, "mean_difference": -0.04, "mean_absolute_difference_as_percent_of_the_mean_size": 20.0}, "RPBE against r²SCAN+rVV10": {"on_each_pair's_order": {"agree": 1, "disagree": 0}, "mean_difference": -0.145, "mean_absolute_difference_as_percent_of_the_mean_size": 61.3}}}, {"quantity": "the desorption energy of the lowest adsorbed product found, in eV", "methods_and_checks": ["Plane-wave PAW DFT on slabs in the DFT code, with no zero-point terms. A learned potential proposed the structures, r²SCAN+rVV10 converged them, and any other method is a single point on those. This sort of step hasn't been checked against measurements. In a related check of 14 measured bonds of H, O, Cl and I atoms to metals, r²SCAN+rVV10 overbound by a mean 12% (28% in the four with a halogen), where RPBE erred by 5%. RPBE has no dispersion term, so can put a state that dispersion binds, as it does a large adsorbed molecule, far too high. The methods' agreement is therefore also counted without it."], "agreement": {"margin": 0.03, "all methods but RPBE": {"on_each_pair's_order": {"agree": 1, "disagree": 0}}, "all methods": {"on_each_pair's_order": {"agree": 1, "disagree": 0}}, "rev-vdW-DF2 against r²SCAN+rVV10": {"on_each_pair's_order": {"agree": 1, "disagree": 0}, "mean_difference": -0.31, "mean_absolute_difference_as_percent_of_the_mean_size": 6.1}, "RPBE against r²SCAN+rVV10": {"on_each_pair's_order": {"agree": 1, "disagree": 0}, "mean_difference": -2.57, "mean_absolute_difference_as_percent_of_the_mean_size": 50.2}}}, {"quantity": "the reaction energy, to the product in the gas, in eV", "methods_and_checks": ["Plane-wave PAW DFT on slabs in the DFT code, with no zero-point terms. A learned potential proposed the structures, r²SCAN+rVV10 converged them, and any other method is a single point on those. This sort of step hasn't been checked against measurements. In a related check of 14 measured bonds of H, O, Cl and I atoms to metals, r²SCAN+rVV10 overbound by a mean 12% (28% in the four with a halogen), where RPBE erred by 5%. RPBE has no dispersion term, so can put a state that dispersion binds, as it does a large adsorbed molecule, far too high. The methods' agreement is therefore also counted without it."], "agreement": {"margin": 0.03, "all methods but RPBE": {"on_each_pair's_order": {"agree": 0, "disagree": 1}}, "all methods": {"on_each_pair's_order": {"agree": 0, "disagree": 1}}, "rev-vdW-DF2 against r²SCAN+rVV10": {"on_each_pair's_order": {"agree": 0, "disagree": 1}, "mean_difference": -0.35, "mean_absolute_difference_as_percent_of_the_mean_size": 6.5}, "RPBE against r²SCAN+rVV10": {"on_each_pair's_order": {"agree": 0, "disagree": 1}, "mean_difference": -2.72, "mean_absolute_difference_as_percent_of_the_mean_size": 50.3}}}]}